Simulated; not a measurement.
{"formula": "Bi3Se2S2", "space_group": "C2/m", "property": "electric field gradients and quadrupole couplings", "method": {"name": "r²SCAN+rVV10", "program": "dft", "known_error": "In our tests on 74 crystals, 83 quadrupole couplings of various elements lay typically 10% from the measured ones, and within 25% four times in five, though small ones can be far off."}, "notes": ["The gradients are for atoms at rest. Vzz is the tensor's principal value of largest size. A coupling is the size of eQVzz/h, for the isotope's tabulated quadrupole moment Q (Stone, IAEA, INDC(NDS)-0833, 2021, and for Bi arXiv:2503.19488). A site's number counts its element's sites in the structure's order. The gradients are calculated with harder PAW data than usual, which can change the gradients at elements other than Bi by about a tenth.", "Spin–orbit coupling is left out, which can move the gradients at and beside Bi. In our tests it moved some heavy elements' by next to nothing, and Bi's in Bi₂Se₃ by over half."], "caution": "Some of these results are doubtful; see the notes after them.", "values": {"sites": {"Bi1": {"Vzz_1e21_V_per_m2": 34.8, "asymmetry": 0.99, "isotope": "209Bi", "quadrupole_coupling_size_MHz": 355, "highest_NQR_line_MHz": 54.2}, "Bi2": {"Vzz_1e21_V_per_m2": -26.2, "asymmetry": 0.0, "Vzz_axis": "at 52° to its shortest bond (to S)", "isotope": "209Bi", "quadrupole_coupling_size_MHz": 267, "highest_NQR_line_MHz": 44.6}, "Se": {"Vzz_1e21_V_per_m2": -13.3, "asymmetry": 0.28}, "S": {"Vzz_1e21_V_per_m2": -3.73, "asymmetry": 0.18, "isotope": "33S", "quadrupole_coupling_size_MHz": 6.26, "highest_NQR_line_MHz": 3.15}}}, "structure": {"cell": {"a": 15.327, "b": 4.404, "c": 6.86, "beta": 117.63}, "sites": [["Bi", "2a", 0, 0, 0], ["Bi", "4i", 0.2707, 0, 0.2858], ["Se", "4i", 0.3721, 0, 0.0118], ["S", "4i", 0.1331, 0, 0.4567]], "relaxed_in": "r²SCAN+rVV10", "starting_structure": "a calculated one from the Alexandria database"}, "ground_state": {"method": "r²SCAN+rVV10", "program": "dft", "energy_above_hull_meV_per_atom": 134, "magnetic_order": "none"}, "notes_on_the_results": {"notes": ["By Löwdin's projections, Bi1's p orbital along the axis of Vzz holds 0.70 electrons, and the two across it 0.83 each on average; Bi2's p orbital along the axis of Vzz holds 0.84 electrons, and the two across it 0.74 each on average. These counts move charge from anions to cations, so they compare only between sites with like neighbours, and to about 0.03 electron. In our tests an imbalance of under 0.2 electron followed the gradient poorly.", "At Se and S, a coarser mesh of k-points may change the gradient by up to a quarter, or by 0.04 × 10²¹ V/m² where it is small.", "Where the asymmetry is near 1, Vzz's sign and axis say little."]}, "run_times": {"this_property": ["r²SCAN+rVV10 single point with electric field gradients, 2 runs (7 atoms, 800 eV cutoff): 44 s (960 k-points) and 76 s (1,920 k-points) on 16 vCPUs (AMD EPYC).", "r²SCAN+rVV10 single point (7 atoms, 432 k-points): 16 s on 16 vCPUs (AMD EPYC).", "Together these used 36 vCPU-minutes."]}}